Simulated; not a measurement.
{"material": "amorphous Si₃N₄", "defect": "interstitial Ca", "method": "These results are calculated by density functional theory, in the hybrid HSE06 unless a key names another functional. The film is modelled by 6 periodic cells, with no surface, which were chosen from 32 for a low energy, a wide gap and few dangling bonds. First learned NEP potentials quenched them from the melt at about 20 K/ps and a chosen density, with springs against gas molecules, and the learned PET-MAD-S 1.6 annealed those. r²SCAN then aged each by keeping whichever of over 100 local disturbances lowered it, and r²SCAN+rVV10 relaxed it to zero stress. Plain r²SCAN then relaxed its atoms once more. Each site is a random hollow of a cell. The film only relaxes about the defect, and isn't melted or annealed with it, so an impurity that was there during growth may be bonded otherwise. The search can move the defect by a bond or more, and to another place at each charge. Our plane-wave PAW DFT code relaxed each charge at fixed volume and spin, first in r²SCAN (500 eV) from distorted starts and from the neighbouring charges' structures, and then in HSE06 (450 eV) from the best of those, at Γ. Spin–orbit coupling and zero-point motion are left out. Charged cells have Kumagai and Oba's correction, and vertical levels that of Gake et al., both in our own code, with the film's dielectric constants from perturbation theory in r²SCAN, at Γ in one to three of its cells.", "known_error": "In our tests, mostly on vacancies, H and main-group guests in oxides and nitrides, a site's thermodynamic level in HSE06 moved by 0.05 eV in VASP at the same structures (root mean square), by 0.2 in a cell four times as large, and by 0.2 with 60% more starts, which moved a mean of six sites by 0.1. Most hardly moved, and a few by 1 eV or more. Those starts moved HSE06's vertical levels by 0.4 eV, and formation energies in both HSE06 and r²SCAN by 0.2, apart from two sites in Si₃N₄. Where we compared them, HSE06's gaps of such cells lay from about 1.5 eV under measured ones (SiO₂ and AlN) to about 1 over (Nb₂O₅), so whether a level near an edge is in a real film's gap isn't settled.", "check_against_measurements": "We found no measured level of an identified defect in an amorphous nitride. In HSE06, eleven vertical levels in amorphous oxides were 0.9 eV from measured absorption, photoemission and detrapping energies (root mean square), which misses our bar of 0.6, though an absorption also has the attraction that these leave out. The error in a change was 1.2 eV, against 2.1 for predicting none. HSE06's thermodynamic levels in two silicate glasses failed against redox potentials in melts: under 80% of pairs were in order, and changes were worse than predicting none. A melt compensates each charge and these cells don't, and the errors follow the defect's charge, by about 1 eV for each unit.", "definitions": "A level is the Fermi level at which two relaxed charges are equal in energy, whatever barrier lies between them. A vertical level keeps the atoms of its first charge, and has no attraction between electron and hole. Each method's edges are its own highest filled and lowest empty levels of the same cell with nothing added. They can be tail states, and they and the film's own traps can lie on the miscoordinated atoms that a fast quench leaves. U is the level at which a charge gains an electron less that at which it loses one. It is given only at sites where every carrier is on or beside the defect, and the spin on the Ca changes in both steps with no bond between anions made or broken, so its mean needn't be the difference of the mean levels. A carrier counts as spread if under about half of it lies in a sphere of 15 atoms' volume. So small a cell can't hold a shallow, hydrogen-like state. A state with no unpaired electron is spin-restricted. Each method has its own state of each charge, which is the lowest that it found, except that one with a spread carrier has to be 0.7 eV lower to count, and one with a carrier trapped elsewhere 0.5 eV. Charges that weren't tried can be lower, as the film itself can trap further carriers. A bond is any contact within 0.45 Å of the covalent radii's sum that no third atom bridges at over 80°. Formation energies have the Fermi level at the method's own valence edge, and exchange atoms with fcc Ca. They leave out what the glass itself gained, where undoing the defect shows a gain. If the Ca held all the change, its formal valence would be the charge. An atom's spin or share is that in its Voronoi cell.", "charges_tried": ["+2", "+1", "0"], "site": "4 of 6", "place_angstrom": [3.86, 1.24, 5.87], "the_host_cells_atoms_by_number_of_bonds_in_r2scan": {"N": {"2": 3, "3": 56, "4": 5}, "Si": {"4": 46, "5": 2}}, "structure_before_relaxing_made_from_the_r2scan_host": {"lattice_angstrom": [[10.895, -0.11, -0.23], [-0.111, 10.593, 0.037], [-0.231, 0.037, 10.568]], "positions_angstrom": {"N1": [8.18, 4.23, 0.93], "N2": [6.52, 0.1, 9.46], "N3": [7.82, 9.2, 4.79], "N4": [3.16, 2.53, 0.58], "N5": [0.16, 4.86, 8.09], "N6": [5.73, 0.32, 6.84], "N7": [5.23, 3.56, 2.25], "N8": [5.9, 0.13, 4.06], "N9": [1.57, 10.33, 7.78], "N10": [7.11, 6.58, 0.59], "N11": [5.29, 4.15, 7.15], "N12": [2.09, 9.65, 10.44], "N13": [7.27, 9.54, 2.02], "N14": [4.32, 7.58, 6.56], "N15": [3.23, 3.65, 5.17], "N16": [2.48, 4.24, 2.72], "N17": [7.47, 2.34, 8.16], "N18": [1.25, 0.19, 2.22], "N19": [9.86, 2.35, 6.88], "N20": [9.54, 6.27, 9.98], "N21": [8.59, 1.46, 0.4], "N22": [4.88, 6.47, 9.06], "N23": [1.02, 7.09, 6.51], "N24": [9.58, 3.28, 4.01], "N25": [4.81, 5.26, 4.49], "N26": [6.9, 1.74, 2.34], "N27": [1.92, 1.7, 6.45], "N28": [6.91, 8.38, 7.76], "N29": [8.71, 10.39, 7.96], "N30": [4.51, 9.2, 8.72], "N31": [4.66, 8.19, 0.63], "N32": [4.71, 6.1, 1.79], "N33": [8.92, 7.16, 2.11], "N34": [7.29, 5.13, 8.63], "N35": [2.18, 9.92, 4.8], "N36": [9.76, 3.53, 9.56], "N37": [10.87, 2.75, 1.55], "N38": [7.17, 5.26, 3.31], "N39": [8.37, 8.78, 10.25], "N40": [5.85, 2.62, 10.38], "N41": [7.79, 4.11, 5.99], "N42": [1.22, 1.8, 4.05], "N43": [1.27, 2.48, 8.97], "N44": [5.33, 8.03, 3.6], "N45": [9.33, 7.93, 6.5], "N46": [3.6, 4.05, 9.38], "N47": [-0.28, 8.82, 8.97], "N48": [2.66, 8.55, 2.48], "N49": [1.31, 4.8, 0.21], "N50": [10.42, 10.21, 5.78], "N51": [2.99, 6.85, 4.39], "N52": [9.47, 0.51, 3.03], "N53": [5.72, 2.46, 4.88], "N54": [2.82, 5.52, 7.28], "N55": [0.02, 5.5, 2.73], "N56": [2.38, 7.81, 8.79], "N57": [3.78, 1.49, 3.0], "N58": [8.13, 1.24, 5.53], "N59": [3.88, 1.31, 8.79], "N60": [9.49, 5.95, 4.81], "N61": [0.95, 4.51, 5.32], "N62": [0.29, 7.95, 4.06], "N63": [0.25, 8.2, 1.18], "N64": [6.75, 6.78, 5.57], "Si65": [7.53, 9.54, 8.91], "Si66": [2.08, 3.61, 10.06], "Si67": [6.29, 0.96, 5.51], "Si68": [5.5, 5.11, 2.94], "Si69": [5.27, 7.87, 7.98], "Si70": [10.62, 7.15, 2.35], "Si71": [8.03, 5.71, 1.96], "Si72": [4.94, 7.01, 5.02], "Si73": [5.34, 6.65, 0.23], "Si74": [1.35, 0.1, 6.06], "Si75": [7.65, 8.09, 6.18], "Si76": [7.79, 5.53, 4.99], "Si77": [4.2, 5.05, 8.19], "Si78": [5.13, 0.16, 8.33], "Si79": [10.46, 7.28, 5.35], "Si80": [6.63, 3.06, 1.33], "Si81": [-0.21, 3.17, 8.38], "Si82": [4.85, 3.74, 5.55], "Si83": [8.1, 0.59, 1.91], "Si84": [1.75, 2.88, 5.28], "Si85": [2.38, 0.58, 3.5], "Si86": [2.02, 8.28, 4.08], "Si87": [7.11, 1.65, 9.69], "Si88": [3.44, 8.7, 9.91], "Si89": [10.62, 5.05, 9.49], "Si90": [6.99, 3.97, 7.55], "Si91": [8.9, 2.9, 5.45], "Si92": [9.89, 9.35, 7.28], "Si93": [9.53, 2.9, 0.5], "Si94": [7.93, 5.56, 10.0], "Si95": [7.91, 8.21, 1.15], "Si96": [9.12, -0.08, 4.68], "Si97": [0.98, 4.37, 1.87], "Si98": [1.35, 9.15, 8.96], "Si99": [4.19, 7.75, 2.26], "Si100": [2.68, 7.22, 7.19], "Si101": [3.54, 2.98, 2.14], "Si102": [11.0, 1.32, 2.58], "Si103": [2.93, 5.1, 4.26], "Si104": [5.48, 1.63, 3.37], "Si105": [6.51, 9.3, 3.63], "Si106": [1.56, 9.36, 1.39], "Si107": [1.18, 5.39, 6.84], "Si108": [2.27, 1.35, 8.1], "Si109": [10.42, 4.69, 4.07], "Si110": [8.53, 1.32, 7.27], "Si111": [9.9, 7.98, 10.1], "Si112": [4.21, 2.55, 9.93], "Ca113": [3.86, 1.24, 5.87]}}, "gap_in_hse06_ev": 4.14, "gap_in_r2scan_ev": 3.26, "levels": [{"charges": "+2/+1", "above_valence_edge_in_hse06_ev": 2.24, "below_conduction_edge_in_hse06_ev": 1.9, "above_valence_edge_in_r2scan_ev": 1.57, "notes_on_hse06": ["Here a carrier lies mainly on the film's atoms beyond the defect's first neighbours at charge +1, in a trap that the film has anyway or that the defect made."]}, {"charges": "+1/0", "above_valence_edge_in_hse06_ev": 2.02, "below_conduction_edge_in_hse06_ev": 2.12, "above_valence_edge_in_r2scan_ev": 1.48, "notes_on_hse06": ["Here a carrier lies mainly on the film's atoms beyond the defect's first neighbours at charge +1 and 0, in a trap that the film has anyway or that the defect made."]}, {"charges": "+2/0", "above_valence_edge_in_hse06_ev": 2.13, "below_conduction_edge_in_hse06_ev": 2.01, "above_valence_edge_in_r2scan_ev": 1.52, "notes_on_hse06": ["Here a carrier lies mainly on the film's atoms beyond the defect's first neighbours at charge 0, in a trap that the film has anyway or that the defect made."]}], "states_in_hse06": [{"charge": "+2", "unpaired_electrons": 0, "lowest_of_the_charges_tried_at_fermi_levels": "below 2.13 eV", "formation_energy_in_r2scan_ev": -4.68, "correction_included_in_hse06_ev": 1.32, "bonds_of_the_added_Ca": "N at 2.21, N at 2.29, N at 2.36, N at 2.39, N at 2.81 Å", "unpaired_electrons_tried_in_either_method": [0], "starts": {"HSE06": 1, "r²SCAN": 7}, "largest_force_ev_per_angstrom": 0.013, "relaxed_positions_of_atoms_that_moved_over_0.15_angstrom": {"Si67": [6.4, 1.09, 5.54], "Ca113": [4.32, -0.82, 5.65]}}, {"charge": "+1", "unpaired_electrons": 1, "carriers": "some trapped elsewhere in the film", "formation_energy_in_r2scan_ev": -3.11, "correction_included_in_hse06_ev": 0.67, "bonds_of_the_added_Ca": "N at 2.21, N at 2.29, N at 2.36, N at 2.36, N at 2.79 Å", "atoms_with_most_spin": [{"atom": "Si80", "spin": 0.45, "from_the_added_atom_angstrom": 6.1, "bonds": "N at 1.71, N at 1.71, N at 1.77 Å"}, {"atom": "N1", "spin": 0.14, "from_the_added_atom_angstrom": 8.3, "bonds": "Si at 1.72, Si at 1.78, Si at 1.80 Å"}], "other_minima": [{"uncorrected_energy_over_this_in_hse06_ev": 0.52, "unpaired_electrons": 1}], "unpaired_electrons_tried_in_either_method": [1], "starts": {"HSE06": 2, "r²SCAN": 13}, "largest_force_ev_per_angstrom": 0.016, "relaxed_positions_of_atoms_that_moved_over_0.15_angstrom": {"N1": [8.56, 4.46, 0.83], "N7": [5.04, 3.38, 2.47], "N20": [9.6, 6.35, 9.81], "N51": [2.95, 6.82, 4.24], "N57": [3.69, 1.38, 3.07], "Si72": [5.09, 6.92, 5.03], "Si80": [6.43, 3.07, 1.42], "Si99": [4.11, 7.65, 2.34], "Si101": [3.4, 2.88, 2.21], "Ca113": [4.3, -0.85, 5.61]}}, {"charge": "0", "unpaired_electrons": 0, "carriers": "some trapped elsewhere in the film", "lowest_of_the_charges_tried_at_fermi_levels": "above 2.13 eV", "formation_energy_in_r2scan_ev": -1.63, "bonds_of_the_added_Ca": "N at 2.22, N at 2.28, N at 2.35, N at 2.38, N at 2.71 Å", "trapped_pairs": [{"what": "a pair of electrons", "mainly_on": [{"atom": "Si80", "share": 0.28, "from_the_added_atom_angstrom": 6.1, "bonds": "N at 1.73, N at 1.75, N at 1.81 Å"}, {"atom": "N1", "share": 0.13, "from_the_added_atom_angstrom": 8.4, "bonds": "Si at 1.72, Si at 1.75, Si at 1.78 Å"}]}], "unpaired_electrons_tried_in_either_method": [0, 2], "starts": {"HSE06": 1, "r²SCAN": 19}, "largest_force_ev_per_angstrom": 0.028, "relaxed_positions_of_atoms_that_moved_over_0.15_angstrom": {"N1": [8.67, 4.5, 0.8], "N7": [4.96, 3.32, 2.53], "N20": [9.6, 6.37, 9.76], "N31": [4.55, 8.07, 0.7], "N51": [2.92, 6.81, 4.08], "N57": [3.66, 1.32, 3.07], "Si68": [5.65, 4.92, 2.82], "Si72": [5.21, 6.9, 5.04], "Si80": [6.39, 3.2, 1.42], "Si85": [2.23, 0.49, 3.45], "Si86": [1.88, 8.22, 3.98], "Si99": [4.06, 7.6, 2.39], "Si101": [3.37, 2.82, 2.21], "Si103": [3.05, 5.09, 4.08], "Ca113": [4.31, -0.88, 5.53]}}]}